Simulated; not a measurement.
{"formula": "CuSn2SeS3", "space_group": "R-3m", "property": "electric field gradients and quadrupole couplings", "method": {"name": "r²SCAN", "program": "dft", "known_error": "In our tests on 74 crystals, 83 quadrupole couplings of various elements lay typically 10% from the measured ones, and within 25% four times in five, though small ones can be far off."}, "notes": ["The gradients are for atoms at rest. Vzz is the tensor's principal value of largest size. A coupling is the size of eQVzz/h, for the isotope's tabulated quadrupole moment Q (Stone, IAEA, INDC(NDS)-0833, 2021). A site's number counts its element's sites in the structure's order.", "Spin–orbit coupling is left out, which can move the gradients at and beside Sn. In our tests it moved some heavy elements' by next to nothing, and Bi's in Bi₂Se₃ by over half."], "caution": "Some of these results are doubtful; see the notes after them.", "values": {"sites": {"Cu": {"Vzz_1e21_V_per_m2": 2.57, "asymmetry": 0.0, "Vzz_axis": "along c", "isotope": "63Cu", "quadrupole_coupling_size_MHz": 13.7, "highest_NQR_line_MHz": 6.84}, "Sn1": {"Vzz_1e21_V_per_m2": -1.55, "asymmetry": 0.0}, "Sn2": {"Vzz_1e21_V_per_m2": -1.84, "asymmetry": 0.36}, "Se": {"Vzz_1e21_V_per_m2": 3.52, "asymmetry": 0.0}, "S": {"Vzz_1e21_V_per_m2": -1.43, "asymmetry": 0.93, "isotope": "33S", "quadrupole_coupling_size_MHz": 2.4, "highest_NQR_line_MHz": 1.36}}}, "structure": {"cell": {"a": 7.579, "c": 18.628}, "sites": [["Cu", "6c", 0, 0, 0.3924], ["Sn", "3a", 0, 0, 0], ["Sn", "9d", 0.5, 0, 0.5], ["Se", "6c", 0, 0, 0.2554], ["S", "18h", 0.1649, 0.8351, 0.0863]], "relaxed_in": "r²SCAN", "starting_structure": "a calculated one from the Alexandria database"}, "ground_state": {"method": "r²SCAN", "program": "dft", "energy_above_hull_meV_per_atom": 50, "magnetic_order": "none"}, "notes_on_the_results": {"notes": ["By Löwdin's projections, Cu's d orbitals hold 9.75 electrons, and dxy + dx²−y² − (dxz + dyz)/2 − dz² is −0.04, with z along the axis of Vzz. These counts move charge from anions to cations, so they compare only between sites with like neighbours, and to about 0.03 electron. A positive imbalance makes Vzz more positive, but uneven p orbitals, which aren't counted, often outweigh it.", "At Sn1, Sn2, Se and S, a coarser mesh of k-points may change the gradient by up to a quarter, or by 0.04 × 10²¹ V/m² where it is small.", "Where the asymmetry is near 1, Vzz's sign and axis say little.", "The remaining notes are on the crystal's structure and ground state.", "Started from a learned potential's guess instead, DFT relaxes the crystal into another form, with space group R-3m and 24.22 Å³ per atom, which is 25 meV per atom lower, and which the energy above the hull doesn't count."]}, "run_times": {"this_property": ["r²SCAN single point with electric field gradients, 2 runs (14 atoms): 9 s (9×9×9 k-mesh) and 10 s (7×7×7 k-mesh) on 16 vCPUs (AMD EPYC).", "r²SCAN single point (14 atoms, 7×7×7 k-mesh): 9 s on 16 vCPUs (AMD EPYC).", "Together these used 7.5 vCPU-minutes."]}}